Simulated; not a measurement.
{"series": "on bare Mo(110): ZnEt₂ loses one Et after another, the first as it arrives from the gas", "what_changes": "the number of ligands already lost", "about": "These values are gathered from the members' own records, and the series may have further members that aren't given here. A pair of members is compared in the methods that have both. The methods disagree on it if two put it in opposite orders, each by more than any stated margin, and it's otherwise too close to tell if one is within that margin. Signs are counted likewise. A percentage is null where the mean size is within the margin. Agreement between methods doesn't show that they're right.", "quantities": [{"quantity": "the barrier from the lowest earlier minimum on the surface to the saddle, in eV", "methods_and_checks": [{"for": ["0"], "about": "Plane-wave PAW DFT on slabs in the DFT code, with no zero-point terms. A learned potential proposed the structures, r²SCAN+rVV10 converged them, and any other method is a single point on those. This sort of step missed our check against measurements. Against 10 barriers from the gas to the dissociation of H₂, CH₄ and NH₃ on elemental metals, derived from experiments, r²SCAN+rVV10 was off by 0.34 eV on average (55% of their mean size), and too low in 9. Of 24 differences over 0.3 eV between those cases, r²SCAN+rVV10 had the right sign in 24, and was off by 0.26 eV (35%) on average. Most of the references are for a rigid face, where ours relaxes. That of H₂ on Ru is on the way in from the gas, where ours is a later saddle. No precursor was checked. RPBE has no dispersion term, so can put a state that dispersion binds, as it does a large adsorbed molecule, far too high. The methods' agreement is therefore also counted without it."}, {"for": ["1"], "about": "Plane-wave PAW DFT on slabs in the DFT code, with no zero-point terms. A learned potential proposed the structures, r²SCAN+rVV10 converged them, and any other method is a single point on those. This sort of step hasn't been checked against measurements. Where 17 of our saddles' energies from the gas were set against experiments, mostly for small molecules on silicon and metals, r²SCAN+rVV10 was off by 0.38 eV on average (70% of their mean size), and too low in 16. On the same structures the error was 0.30 eV (55%) in rev-vdW-DF2, 0.28 eV (51%) in RPBE. RPBE has no dispersion term, so can put a state that dispersion binds, as it does a large adsorbed molecule, far too high. The methods' agreement is therefore also counted without it."}], "members": [{"member": "0", "note": "Its own record lists a doubt. Its saddle is very loose, or another motion's.", "r²SCAN+rVV10": 0.02, "rev-vdW-DF2": 0.01, "RPBE": -0.05}, {"member": "1", "r²SCAN+rVV10": 0.25, "rev-vdW-DF2": 0.29, "RPBE": 0.67}], "agreement": {"margin": 0.03, "all methods but RPBE": {"on_each_member's_sign": {"agree": 1, "disagree": 0, "too_close_to_tell": 1}, "on_each_pair's_order": {"agree": 1, "disagree": 0}}, "all methods": {"on_each_member's_sign": {"agree": 1, "disagree": 0, "too_close_to_tell": 1}, "on_each_pair's_order": {"agree": 1, "disagree": 0}}, "rev-vdW-DF2 against r²SCAN+rVV10": {"on_each_member's_sign": {"agree": 1, "disagree": 0, "too_close_to_tell": 1}, "on_each_pair's_order": {"agree": 1, "disagree": 0}, "mean_difference": 0.015, "mean_absolute_difference_as_percent_of_the_mean_size": 18.5, "mean_absolute_difference_in_changes_between_members_as_percent_of_their_mean_size": 21.7}, "RPBE against r²SCAN+rVV10": {"on_each_member's_sign": {"agree": 1, "disagree": 0, "too_close_to_tell": 1}, "on_each_pair's_order": {"agree": 1, "disagree": 0}, "mean_difference": 0.175, "mean_absolute_difference_as_percent_of_the_mean_size": 181.5, "mean_absolute_difference_in_changes_between_members_as_percent_of_their_mean_size": 213.0}}}, {"quantity": "the largest rise on the whole way from the reactants to the products, any desorption included, in eV", "methods_and_checks": [{"for": ["0"], "about": "Plane-wave PAW DFT on slabs in the DFT code, with no zero-point terms. A learned potential proposed the structures, r²SCAN+rVV10 converged them, and any other method is a single point on those. This sort of step missed our check against measurements. Against 10 barriers from the gas to the dissociation of H₂, CH₄ and NH₃ on elemental metals, derived from experiments, r²SCAN+rVV10 was off by 0.34 eV on average (55% of their mean size), and too low in 9. Of 24 differences over 0.3 eV between those cases, r²SCAN+rVV10 had the right sign in 24, and was off by 0.26 eV (35%) on average. Most of the references are for a rigid face, where ours relaxes. That of H₂ on Ru is on the way in from the gas, where ours is a later saddle. No precursor was checked. RPBE has no dispersion term, so can put a state that dispersion binds, as it does a large adsorbed molecule, far too high. The methods' agreement is therefore also counted without it."}, {"for": ["1"], "about": "Plane-wave PAW DFT on slabs in the DFT code, with no zero-point terms. A learned potential proposed the structures, r²SCAN+rVV10 converged them, and any other method is a single point on those. This sort of step hasn't been checked against measurements. Where 17 of our saddles' energies from the gas were set against experiments, mostly for small molecules on silicon and metals, r²SCAN+rVV10 was off by 0.38 eV on average (70% of their mean size), and too low in 16. On the same structures the error was 0.30 eV (55%) in rev-vdW-DF2, 0.28 eV (51%) in RPBE. RPBE has no dispersion term, so can put a state that dispersion binds, as it does a large adsorbed molecule, far too high. The methods' agreement is therefore also counted without it."}], "members": [{"member": "0", "note": "Its own record lists a doubt. Its saddle is very loose, or another motion's.", "r²SCAN+rVV10": 0.02, "rev-vdW-DF2": 0.01, "RPBE": 0.0}, {"member": "1", "r²SCAN+rVV10": 0.25, "rev-vdW-DF2": 0.29, "RPBE": 0.67}], "agreement": {"margin": 0.03, "all methods but RPBE": {"on_each_member's_sign": {"agree": 1, "disagree": 0, "too_close_to_tell": 1}, "on_each_pair's_order": {"agree": 1, "disagree": 0}}, "all methods": {"on_each_member's_sign": {"agree": 1, "disagree": 0, "too_close_to_tell": 1}, "on_each_pair's_order": {"agree": 1, "disagree": 0}}, "rev-vdW-DF2 against r²SCAN+rVV10": {"on_each_member's_sign": {"agree": 1, "disagree": 0, "too_close_to_tell": 1}, "on_each_pair's_order": {"agree": 1, "disagree": 0}, "mean_difference": 0.015, "mean_absolute_difference_as_percent_of_the_mean_size": 18.5, "mean_absolute_difference_in_changes_between_members_as_percent_of_their_mean_size": 21.7}, "RPBE against r²SCAN+rVV10": {"on_each_member's_sign": {"agree": 1, "disagree": 0, "too_close_to_tell": 1}, "on_each_pair's_order": {"agree": 1, "disagree": 0}, "mean_difference": 0.2, "mean_absolute_difference_as_percent_of_the_mean_size": 163.0, "mean_absolute_difference_in_changes_between_members_as_percent_of_their_mean_size": 191.3}}}, {"quantity": "the reaction energy, in eV", "methods_and_checks": [{"for": ["0"], "about": "Plane-wave PAW DFT on slabs in the DFT code, with no zero-point terms. A learned potential proposed the structures, r²SCAN+rVV10 converged them, and any other method is a single point on those. This sort of step missed our check against measurements. Against 10 barriers from the gas to the dissociation of H₂, CH₄ and NH₃ on elemental metals, derived from experiments, r²SCAN+rVV10 was off by 0.34 eV on average (55% of their mean size), and too low in 9. Of 24 differences over 0.3 eV between those cases, r²SCAN+rVV10 had the right sign in 24, and was off by 0.26 eV (35%) on average. Most of the references are for a rigid face, where ours relaxes. That of H₂ on Ru is on the way in from the gas, where ours is a later saddle. No precursor was checked. RPBE has no dispersion term, so can put a state that dispersion binds, as it does a large adsorbed molecule, far too high. The methods' agreement is therefore also counted without it."}, {"for": ["1"], "about": "Plane-wave PAW DFT on slabs in the DFT code, with no zero-point terms. A learned potential proposed the structures, r²SCAN+rVV10 converged them, and any other method is a single point on those. This sort of step hasn't been checked against measurements. Where 17 of our saddles' energies from the gas were set against experiments, mostly for small molecules on silicon and metals, r²SCAN+rVV10 was off by 0.38 eV on average (70% of their mean size), and too low in 16. On the same structures the error was 0.30 eV (55%) in rev-vdW-DF2, 0.28 eV (51%) in RPBE. RPBE has no dispersion term, so can put a state that dispersion binds, as it does a large adsorbed molecule, far too high. The methods' agreement is therefore also counted without it."}], "members": [{"member": "0", "note": "Its own record lists a doubt.", "r²SCAN+rVV10": -2.92, "rev-vdW-DF2": -2.57, "RPBE": -1.23}, {"member": "1", "r²SCAN+rVV10": -0.63, "rev-vdW-DF2": -0.62, "RPBE": -0.08}], "agreement": {"margin": 0.03, "all methods but RPBE": {"on_each_member's_sign": {"agree": 2, "disagree": 0}, "on_each_pair's_order": {"agree": 1, "disagree": 0}}, "all methods": {"on_each_member's_sign": {"agree": 2, "disagree": 0}, "on_each_pair's_order": {"agree": 1, "disagree": 0}}, "rev-vdW-DF2 against r²SCAN+rVV10": {"on_each_member's_sign": {"agree": 2, "disagree": 0}, "on_each_pair's_order": {"agree": 1, "disagree": 0}, "mean_difference": 0.18, "mean_absolute_difference_as_percent_of_the_mean_size": 10.1, "mean_absolute_difference_in_changes_between_members_as_percent_of_their_mean_size": 14.8}, "RPBE against r²SCAN+rVV10": {"on_each_member's_sign": {"agree": 2, "disagree": 0}, "on_each_pair's_order": {"agree": 1, "disagree": 0}, "mean_difference": 1.12, "mean_absolute_difference_as_percent_of_the_mean_size": 63.1, "mean_absolute_difference_in_changes_between_members_as_percent_of_their_mean_size": 49.8}}}]}